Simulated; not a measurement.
{"formula": "Ag2Cr3TaS8", "space_group": "P1", "property": "Bader charges", "method": {"name": "r²SCAN, with Bader's analysis of the density", "program": "our DFT code", "known_error": "In our tests on over 100 crystals, our DFT code's and VASP's mean charges of an element differed by 0.01 e in the median, and by about 0.3 e at most, in perchlorates, where our DFT code's match a calculation with all the electrons."}, "notes": ["Sites are numbered by element in the order of the structure's list, and are given only where an element's atoms differ by 0.05 e or more.", "A Bader charge is not an oxidation state: in a salt it's usually smaller, and in an alloy it also counts how the atoms share the space.", "Our own script averages the atoms' charges, and gives any maximum of the density on a bond between two like atoms of a non-metal or metalloid to those atoms.", "The values leave out spin–orbit coupling.", "The remaining notes are on the crystal's structure and ground state.", "r²SCAN can choose the wrong magnetic order, or give one to a crystal that really has none."], "caution": "The crystal's structure or ground state is in some doubt; see the notes after the results.", "structure": {"cell": {"a": 6.041, "b": 6.917, "c": 14.213, "alpha": 81.85, "beta": 86.33, "gamma": 89.64}, "sites": [["Ag", "1a", 0, 0, 0], ["Ag", "1a", 0.0706, 0.5586, 0.9934], ["Ag", "1a", 0.261, 0.8798, 0.479], ["Ag", "1a", 0.7626, 0.6725, 0.4789], ["Cr", "1a", 0.3855, 0.6013, 0.7364], ["Cr", "1a", 0.4749, 0.7097, 0.2203], ["Cr", "1a", 0.8823, 0.861, 0.7361], ["Cr", "1a", 0.8913, 0.3488, 0.7357], ["Cr", "1a", 0.9662, -0.0295, 0.2211], ["Cr", "1a", 0.9756, 0.4557, 0.2231], ["Ta", "1a", 0.4293, 0.1238, 0.7385], ["Ta", "1a", 0.5033, 0.2367, 0.2201], ["S", "1a", 0.0361, 0.5784, 0.8257], ["S", "1a", 0.0472, 0.0767, 0.8298], ["S", "1a", 0.152, 0.7376, 0.1306], ["S", "1a", 0.1601, 0.2438, 0.1226], ["S", "1a", 0.233, 0.8788, 0.6454], ["S", "1a", 0.2328, 0.3808, 0.64], ["S", "1a", 0.2889, 0.4353, 0.3187], ["S", "1a", 0.2916, 0.9348, 0.3105], ["S", "1a", 0.5386, 0.8237, 0.8334], ["S", "1a", 0.5504, 0.331, 0.8404], ["S", "1a", 0.6501, -0.0109, 0.1232], ["S", "1a", 0.6646, 0.4994, 0.117], ["S", "1a", 0.734, 0.6318, 0.6464], ["S", "1a", 0.7434, 0.1374, 0.6313], ["S", "1a", 0.7926, 0.6893, 0.3114], ["S", "1a", 0.7933, 0.1841, 0.3251]], "relaxed_in": "r²SCAN", "starting_structure": "a calculated one from the Alexandria database"}, "values": {"mean_charges_e": {"Ag": 0.45, "Cr": 1.4, "Ta": 2.21, "S": -0.91}, "charges_of_unlike_sites_e": {"Ag1": 0.49, "Ag2": 0.48, "Ag3": 0.41, "Ag4": 0.41, "S1": -0.85, "S2": -0.94, "S3": -0.89, "S4": -0.99, "S5": -0.9, "S6": -0.93, "S7": -0.91, "S8": -0.9, "S9": -0.93, "S10": -0.91, "S11": -0.93, "S12": -0.92, "S13": -0.88, "S14": -0.93, "S15": -0.87, "S16": -0.93}, "mean_basin_volumes_Å3": {"Ag": 25.5, "Cr": 9.5, "Ta": 11.8, "S": 25.0}}, "ground_state": {"method": "r²SCAN", "program": "our DFT code", "energy_above_hull_meV_per_atom": 8, "magnetic_order": "antiferromagnetic"}, "notes_on_the_results": {"notes": ["The remaining notes are on the crystal's structure and ground state.", "The crystal's relaxation moved far from the starting structure.", "The crystal lies 8 meV per atom above another structure of this formula, one from the Materials Project in space group Pmna.", "Without a U, the gap in r²SCAN of a compound with moments on an open d shell can be several times too narrow."]}, "run_times": {"this_property": ["Our DFT code, r²SCAN single point with Bader charges (56 atoms, 32 k-points, spin-polarised): 7.3 min on 16 vCPUs (AMD EPYC)."]}}